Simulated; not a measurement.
{"formula": "BaPdS2", "space_group": "Cmcm", "property": "point defect", "of": {"defect": "Co on Pd's site"}, "method": {"name": "HSE06 supercell at one k-point, with the atoms held where r²SCAN+rVV10 left them after a search in PBEsol, and corrected for its size", "program": "VASP 6.6.1, with our DFT code for the band gap and the permittivities, and pydefect 0.10.1 for the correction", "known_error": "Twelve levels of V to Ni in five semiconductors, none an oxide or halide, lay 0.2 eV too near the valence band on average and up to 0.75."}, "notes": ["Where Co has a partly filled d or f shell, its levels are less sure, since its structures and spins come from semilocal functionals, and a hybrid too can misplace such a shell.", "Only the nearest neighbours are listed, so longer bonds may be left out."], "caution": "Some of these results are doubtful; see the notes after them.", "values": {"host_band_gap_eV": 1.19, "stable_charges": [1, 0], "transition_levels": [{"charges": "+1/0", "above_valence_band_eV": 0.29, "below_conduction_band_eV": 0.91}]}, "structure": {"cell": {"a": 6.782, "b": 10.663, "c": 5.6}, "sites": [["Ba", "4c", 0, 0.3496, 0.25], ["Pd", "4a", 0, 0, 0], ["S", "8g", 0.2374, 0.0965, 0.25]], "relaxed_in": "r²SCAN+rVV10", "starting_structure": "a calculated one from the Materials Project"}, "ground_state": {"method": "r²SCAN+rVV10", "program": "our DFT code", "energy_above_hull_meV_per_atom": 15, "magnetic_order": "none"}, "notes_on_the_results": {"notes": ["Charges from +3 to −1 were calculated, in a supercell of 48 atoms whose images lie 10.7 Å apart. There, at one mean-value k-point, away from Γ, VASP relaxed 23 defect structures with PBEsol, and then, with r²SCAN+rVV10, the best at each charge that the defect held. A relaxation stops, often at its first step in the second functional, once it is predicted to gain under 4 meV more in the first or 8 meV in the second, and that gain is counted. One that runs out of steps may have up to 50 meV left. The size correction (after Kumagai and Oba) uses a static permittivity of 10 to 27 by axis, from our DFT code's perturbation theory with r²SCAN. That functional gives this crystal a direct gap of only 0.32 eV, so the permittivity is a rough one, from a coarse k-mesh that avoids the points of high symmetry.", "VASP then ran HSE06 on three of the defect's structures and on the perfect cell, with the atoms held. Those are the states that were stable in r²SCAN or might become so, with any other spin that lay lowest in PBEsol but that neither of the two could hold, and the hybrid hasn't tested any other charge. The valence-band top is the perfect cell's highest level, moved by r²SCAN's step from its k-point to the true top, and the gap of 1.2 eV is HSE06's by our DFT code.", "As the Fermi level rises through the gap, the defect's charge goes from +1 to 0. (+1/0) lies 0.29 eV above the valence-band top and 0.91 eV below the conduction-band bottom. No negative state was found to be stable in the gap.", "Counting from the valence-band top, the study from r²SCAN+rVV10's energies, in the same gap, has (+1/0) at 0.62 eV.", "At a charge of +1, with two unpaired electrons and 92% of the atoms' spin on one Co, it has 4 S at 2.25 Å and 2 Pd at 2.72 Å, where Pd had 4 S at 2.37 Å and 2 Pd at 2.80 Å. At a charge of 0, with three unpaired electrons and 89% of the atoms' spin on one Co, it has 4 S at 2.36 Å and 2 Pd at 2.70 Å, where Pd had 4 S at 2.37 Å and 2 Pd at 2.80 Å.", "In HSE06 some of the charge is in a band at a charge of −1, so that state is left out.", "In r²SCAN another spin lay about as low at a charge of 0. The hybrid may not have been run with that spin, so such a charge may be more stable than it seems here.", "The remaining notes are on the crystal's structure and ground state.", "In r²SCAN+rVV10, a gap as narrow as this crystal's is often half the real one, or less."]}, "run_times": {"this_property": ["Our DFT code, r²SCAN single point, 2 runs (8 atoms): 9 s (48 k-points) and 11 s (192 k-points) on 4 vCPUs (AMD EPYC).", "Our DFT code, r²SCAN single point with band energies, 3 runs (8 atoms): from 6 s (105 k-points, bands at 4 k-points) to 20 s (120 k-points, bands at 108 k-points) on 4 vCPUs (AMD EPYC), summing to 37 s.", "Our DFT code, HSE06 single point with band energies (8 atoms, 105 k-points, bands at 1 k-point): 78 s on 16 vCPUs (AMD EPYC).", "Our DFT code, r²SCAN DFPT permittivity and Born charges with their ground state (8 atoms, 48 k-points): 3.3 min on 4 vCPUs (AMD EPYC).", "Our DFT code, r²SCAN DFPT Γ-point phonons with their ground state (8 atoms, 48 k-points): 5.0 min on 16 vCPUs (AMD EPYC).", "pydefect, finite-size charge corrections, 24 runs: 2 to 3 s each on 4 vCPUs, summing to 55 s.", "Its runs, timed or not, include those on the perfect crystal, and the semilocal search for the defect's structures."]}}